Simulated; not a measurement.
{"formula": "HfCrSi", "space_group": "P-62m", "property": "plasma frequency and Fermi velocity", "method": {"name": "r²SCAN", "program": "The DFT code and BoltzTraP2 26.3.1", "known_error": "In our tests on 28 metals, its plasma frequencies missed the measured ones by 13% in the median and were mostly too high, most of all in the magnets Fe and FeSn, at 1.7 and 2.6 times the measured."}, "notes": ["BoltzTraP2 interpolated the bands from 140 irreducible k-points. The sums over the Fermi surface are at 300 K, without spin–orbit coupling. The plasma frequency is Drude's, unscreened. All electrons are taken to have one mean free path λ, which isn't calculated. Correlations that make electrons heavier are left out.", "These are the figures of the magnetic order that is given, and can change much with that order.", "The remaining notes are on the crystal's structure and ground state.", "r²SCAN puts the magnetic metals Cr, Fe and Co too low in energy beside many of their compounds, so one that has been made can seem unstable, most of all where that element is among its competing phases.", "r²SCAN can give a metal moments that are too large, or that the real one lacks, and can choose the wrong order."], "caution": "The crystal's structure or ground state is in some doubt; see the notes after the results.", "values": {"plasma_frequency_eV": 2.93, "rms_fermi_velocity_1e5_m_per_s": 3.97, "resistivity_times_mean_free_path_1e-16_ohm_m2": 23.4, "lowest_plasma_frequency_eV": 1.55, "highest_plasma_frequency_eV": 4.58, "resistivity_times_mean_free_path_along_best_axis_1e-16_ohm_m2": 9.81, "resistivity_times_mean_free_path_along_worst_axis_1e-16_ohm_m2": 77.0, "spin_polarisation_of_current_percent": 23}, "structure": {"cell": {"a": 6.691, "c": 3.614}, "sites": [["Hf", "3f", 0.4099, 0, 0], ["Cr", "3g", 0.7564, 0, 0.5], ["Si", "1a", 0, 0, 0], ["Si", "2d", "1/3", "2/3", 0.5]], "relaxed_in": "r²SCAN", "starting_structure": "a calculated one from the Open Quantum Materials Database"}, "ground_state": {"method": "r²SCAN", "program": "dft", "energy_above_hull_meV_per_atom": 22, "magnetic_order": "ferromagnetic"}, "notes_on_the_results": {"notes": ["The plasma frequency is 1.55 eV in the ab plane and 4.58 along c, with a root mean square of 2.93.", "The resistivity times λ is 77.0 × 10⁻¹⁶ Ω m² in the ab plane and 9.81 along c, with a harmonic mean of 23.4.", "The mean plasma frequency is 2.30 eV for the majority spin and 1.82 eV for the minority spin, which add in squares. In these sums the two spins have 0.16 and 0.17 states per eV and atom, with root-mean-square velocities of 4.49 and 3.43 × 10⁵ m/s. With one relaxation time, the current's spin polarisation is 23%, in favour of the majority spin.", "The remaining notes are on the crystal's structure and ground state.", "The crystal lies 22 meV per atom above another structure of this formula, one built by analogy with a form of HfVSi, in space group P4/nmm.", "Another structure of this formula, one from the Materials Project in space group Pnma, lies 11 meV per atom below the crystal."]}, "run_times": {"this_property": ["r²SCAN single point with band energies, 3 runs (9 atoms, 896 k-points, spin-polarised): from 25 s (bands at 56 k-points) to 52 s (bands at 320 k-points) on 16 vCPUs (Intel Xeon), summing to 1.8 min.", "BoltzTraP2, band interpolation and Boltzmann transport, 2 runs (9 atoms, 11 bands): 4 s (56 irreducible k-points) and 5 s (140 irreducible k-points) on 4 vCPUs (Intel Xeon).", "Together these used 29 vCPU-minutes."]}}